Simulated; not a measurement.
{"formula": "YScSb", "space_group": "I4/mmm", "property": "Mössbauer parameters", "of": {"nucleus": "121Sb"}, "method": {"name": "r²SCAN+rVV10", "program": "dft", "known_error": "In our tests its isomer shifts missed 16 measured ones by 0.5 mm/s on average, and its quadrupole couplings missed 83 measured ones of various elements, three of them Sb's, by 10% in the median."}, "notes": ["The parameters are for atoms at rest. Velocities are for the γ ray of 37.13 keV. The coupling is eQVzz, for the ground level's tabulated quadrupole moment Q of −543 mb (Stone, IAEA, INDC(NDS)-0833, 2021).", "The hyperfine field rests on the calculated magnetic order, leaves out its orbital and dipolar parts, and isn't given as a value. At Sb in Pd₂MnSb it was 15% too large (Phys. Rev. C 13, OSTI 7362589).", "The isomer shift is against InSb, from the density at the nucleus by a straight line that is fitted to the measured shifts of 16 sites. In our tests that line put InSb itself at +0.47 mm/s, and not at zero. How well it ranks similar crystals hasn't been tested.", "Spin–orbit coupling is left out, which can move the gradients at and beside Sb. In our tests it moved some heavy elements' by next to nothing, and Bi's in Bi₂Se₃ by over half.", "The gradients are those of the magnetic state, whose order, uneven filling of the orbitals or slight distortion can give a site a gradient or an asymmetry that the structure's symmetry forbids.", "The remaining notes are on the crystal's structure and ground state.", "r²SCAN+rVV10 can give a metal moments that are too large, or that the real one lacks, and can choose the wrong order."], "caution": "The crystal's structure or ground state is in some doubt; see the notes after the results.", "values": {"sites": {"Sb": {"isomer_shift_mm_per_s": 2.05, "quadrupole_coupling_mm_per_s": -0.76, "Vzz_1e21_V_per_m2": 1.73, "asymmetry": 0, "Vzz_axis": "along c (towards a neighbouring Y)", "contact_hyperfine_field_T": null}}}, "structure": {"cell": {"a": 4.335, "c": 16.368}, "sites": [["Y", "4e", 0, 0, 0.1766], ["Sc", "4c", 0, 0.5, 0], ["Sb", "4e", 0, 0, 0.3689]], "relaxed_in": "r²SCAN+rVV10", "starting_structure": "a calculated one from the Open Quantum Materials Database"}, "ground_state": {"method": "r²SCAN+rVV10", "program": "dft", "energy_above_hull_meV_per_atom": 22, "magnetic_order": "ferromagnetic"}, "notes_on_the_results": {"notes": ["At Sb the calculation gives a contact hyperfine field of −7.9 T, counted as positive along the crystal's net spin moment.", "By Löwdin's projections, Sb's valence shell holds 1.50 s and 4.00 p electrons, of which the p orbital along the axis of Vzz holds 1.34 electrons, and the two across it 1.33 each on average. These counts move charge from anions to cations, so they compare only between sites with like neighbours, and to about 0.03 electron. In our tests an imbalance of under 0.2 electron followed the gradient poorly. In a few test crystals an s electron was worth about −19 mm/s of shift, and a p electron +1.", "The remaining notes are on the crystal's structure and ground state.", "The crystal lies 22 meV per atom above another structure of this formula, one built by analogy with a form of TbScSb, in space group P4/nmm."]}, "run_times": {"this_property": ["r²SCAN+rVV10 single point with electric field gradients, 2 runs (6 atoms, spin-polarised): 44 s (1,600 k-points) and 51 s (2,700 k-points) on 16 vCPUs.", "r²SCAN+rVV10 single point (6 atoms, 576 k-points, spin-polarised): 56 s on 4 vCPUs (AMD EPYC).", "Together these used 29 vCPU-minutes."]}}